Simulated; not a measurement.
{"material": "amorphous SiO₂/largely crystalline HfO₂ with an oxide layer of 75% Ba and 25% Rb", "family": "dipole layers between amorphous silica and largely crystalline hafnia", "design": {"dopant": "Ba", "codopant": "Rb", "share": 25}, "added_cations_1e14_per_cm2": {"Ba": 5.44, "Rb": 1.81}, "method": "Learned potentials made this structure. NEP89 quenched the two films, and PET-MAD relaxed them, and then, with every mass set to 25 u, melted the middle of the stack at 5000 K, held it at 3200 K for 4.5 ps, cooled it to 1400 K in 9 ps and then to 100 K, and relaxed it. r²SCAN at 500 eV (PAW, Γ point, dipole correction) then relaxed it for up to 12 steps, towards 0.12 eV/Å. Atoms tagged 0 stayed where the potentials put them, and those tagged 2 moved as one body. The undoped stacks' and crystalline oxides' values were calculated beforehand in the DFT code, with the same PAW files. A threshold shift is the vacuum step of a blank, which is the same stack with a layer of HfO₂, less this stack's.", "check_against_measurements": "This method missed its check: for six elements, differences between mean shifts were 0.32 V off, where 0.25 was allowed and predicting no change gives 0.44. That supports a large change's direction, and not its size. The other quantities are unchecked. No measured shift was compared for Ba. No measured shift was compared for Rb.", "limits": "There is no silicon channel, gate metal or fixed charge, and the layer was put at the interface by hand. The potentials have no explicit long-range electrostatics. PET-MAD's energies favour large dipoles more than r²SCAN's do, so it probably exaggerates differences between layers. The slab's free faces can set its gap. The melt's height is fixed by an assumed volume for each oxide, which the added thickness mostly repeats.", "note": "This is one small glass. Its step scatters from glass to glass by 0.6 to 1.2 V, depending on the layer, so only the mean of many is a prediction. A state's shares are as the DFT code divides it among the atoms, and another division would give other shares.", "zero_of_the_shifts": "The blank only adds HfO₂ to HfO₂, which should shift nothing, yet its vacuum step lies 0.26 ± 0.05 V from that of the stack with no layer, for an unknown cause. So the zero of these shifts is unsure by about that much, and those from the blank were mostly more negative than the measured ones.", "threshold_shift_of_all_cells_V": {"mean": -1.419, "standard_error": 0.091, "cells": 123, "mean_from_the_stack_with_no_layer": -1.155}, "r2SCAN": {"vacuum_step_hafnia_less_silica_eV": -1.469, "slab_gap_eV": 4.265, "highest_filled_state_shares": {"Si": 0.03, "O": 0.95, "Hf": 0.02, "Ba": 0.0, "Rb": 0.0}, "lowest_empty_state_shares": {"Si": 0.0, "O": 0.4, "Hf": 0.6, "Ba": 0.0, "Rb": 0.0}, "threshold_shift_V": -0.004, "largest_force_left_eV_per_angstrom": 0.366, "dopants": {"Ba": {"effective_coordination_number": 5.13, "oxygen_bond_angstrom": 2.682, "share_of_its_oxygens_on_Si": 0.52, "share_of_its_oxygens_on_Hf": 0.56}, "Rb": {"effective_coordination_number": 5.74, "oxygen_bond_angstrom": 2.874, "share_of_its_oxygens_on_Si": 0.38, "share_of_its_oxygens_on_Hf": 0.77}}, "Si_O_Si_bridges": 43, "oxygens_on_one_Si": 11, "O_O_bonds": 0}, "structure_from_the_learned_potentials": {"cell_angstrom": [10.5, 10.5, 30.0], "elements": "Si Si O O O O O Si O O Si O O O Si O O O Si O O Si Si O O O O Si O O O O Si O Si O Si O Si O O O O O Si O Si Si Si O O Si Si O O O O O O Si O O O O O Si O Si Si O Si O O O O Hf O Hf Hf Hf O O O O O O Hf Hf Hf O O O Hf Hf Hf O O O O O Hf O O O O Hf Hf O O Hf O Hf O O O Hf Hf O O O Hf Hf O O Hf O Hf Hf O Hf O Hf O O O O O O O O O O O O O Ba O O Ba Ba Rb O Ba O Rb O Ba Ba O", "tags": "000111010100000011001001000110110001111011011111100000000101101100010110222122122112112112122112112122221111222212121212121111222122111111112222111111111111111", "positions_angstrom": [[7.484, 8.54, 6.451], [7.099, 0.85, 6.439], [1.597, 6.34, 6.108], [6.546, 0.796, 12.299], [4.851, 1.596, 9.981], [8.84, 10.011, 14.087], [4.735, 9.194, 9.117], [1.464, 7.764, 11.29], [6.748, 2.186, 5.573], [9.248, 0.335, 11.647], [2.865, 2.581, 6.576], [6.34, 3.605, 7.683], [8.898, 7.745, 6.497], [1.711, 3.65, 6.139], [1.023, 4.974, 6.75], [5.766, 0.5, 7.339], [1.58, 5.728, 17.145], [5.853, 3.034, 11.713], [5.43, 6.338, 6.214], [4.28, 2.982, 5.935], [3.324, 1.307, 13.398], [6.027, 9.98, 8.589], [9.657, 0.68, 8.269], [9.522, 1.999, 13.915], [5.428, 6.012, 7.829], [2.886, 7.628, 8.065], [1.308, 4.886, 8.352], [2.039, 1.663, 12.53], [1.091, 6.271, 10.684], [9.919, 5.189, 6.558], [6.735, 0.141, 9.883], [9.818, 4.606, 14.018], [6.574, 5.019, 8.466], [10.076, 2.051, 9.064], [5.82, 3.424, 6.142], [9.847, 3.083, 11.644], [6.377, 1.574, 10.813], [0.909, 0.472, 13.003], [0.604, 6.994, 17.11], [6.456, 7.503, 5.784], [2.36, 1.895, 10.908], [9.636, 4.58, 9.723], [7.07, 8.876, 7.999], [1.775, 7.621, 12.838], [5.222, 4.396, 11.09], [6.327, 5.058, 10.049], [10.232, 3.324, 13.182], [9.736, 0.538, 13.168], [9.226, 9.423, 10.793], [3.097, 2.569, 8.175], [2.08, 8.963, 5.979], [1.762, 10.338, 6.809], [2.645, 7.499, 6.46], [8.332, 1.097, 7.459], [2.472, 10.2, 8.253], [7.482, 9.965, 5.639], [10.321, 6.966, 8.509], [2.699, 8.508, 10.484], [4.007, 6.961, 5.771], [0.336, 5.65, 9.399], [1.37, 3.044, 13.191], [2.395, 1.121, 6.055], [9.4, 9.926, 9.258], [3.873, 3.997, 10.242], [0.201, 0.15, 7.139], [9.241, 6.435, 7.387], [7.943, 5.784, 8.079], [9.261, 3.006, 10.136], [3.154, 8.936, 8.987], [8.141, 8.4, 11.364], [3.497, 2.47, 9.789], [5.884, 4.93, 5.486], [5.72, 4.219, 22.497], [5.723, 7.719, 22.49], [8.248, 0.725, 22.691], [0.459, 7.659, 20.436], [8.245, 7.724, 22.688], [4.464, 0.719, 24.074], [5.882, 0.867, 20.309], [9.714, 4.221, 24.086], [2.994, 7.716, 22.681], [6.362, 9.313, 16.092], [3.741, 9.639, 17.113], [0.473, 0.732, 22.493], [9.575, 6.494, 17.532], [0.527, 7.956, 15.841], [4.465, 4.217, 24.08], [5.932, 7.432, 16.726], [2.662, 9.582, 18.858], [5.754, 2.471, 24.454], [7.355, 4.682, 18.752], [0.47, 4.219, 22.503], [9.714, 7.722, 24.075], [5.241, 0.508, 16.972], [6.653, 10.294, 13.988], [3.314, 2.465, 24.509], [1.701, 2.496, 20.846], [10.154, 3.291, 18.988], [0.506, 9.474, 24.437], [6.527, 9.454, 20.808], [1.882, 9.47, 22.97], [0.472, 7.718, 22.493], [2.998, 0.722, 22.684], [3.315, 9.467, 24.495], [5.944, 1.253, 15.218], [0.765, 4.234, 20.227], [6.13, 4.225, 20.268], [6.564, 0.723, 18.434], [8.564, 5.977, 24.508], [9.717, 0.723, 24.078], [5.725, 0.729, 22.495], [1.878, 2.469, 22.983], [4.789, 2.722, 20.038], [5.754, 9.47, 24.442], [7.16, 2.414, 20.865], [7.13, 5.972, 22.98], [3.036, 2.192, 19.166], [8.246, 4.222, 22.7], [2.459, 4.136, 18.946], [3.316, 5.972, 24.506], [5.591, 7.633, 20.365], [7.133, 9.474, 22.978], [7.024, 6.127, 20.884], [1.348, 7.824, 18.445], [8.385, 6.439, 19.213], [7.049, 6.181, 15.839], [4.463, 7.716, 24.07], [1.878, 5.966, 22.982], [8.567, 9.472, 24.506], [3.079, 6.115, 18.668], [0.504, 5.974, 24.454], [7.13, 2.473, 22.985], [1.857, 6.088, 20.657], [3.824, 7.981, 19.549], [3.955, 2.026, 17.331], [4.96, 5.405, 12.283], [4.729, 5.635, 19.839], [6.669, 7.576, 18.606], [1.56, 9.347, 20.723], [1.629, 0.768, 18.533], [8.566, 2.472, 24.514], [5.754, 5.97, 24.446], [0.506, 2.469, 24.457], [2.994, 4.218, 22.697], [7.726, 2.48, 10.196], [2.844, 9.246, 14.444], [4.0, 0.32, 19.728], [0.153, 8.685, 11.15], [4.779, 3.281, 14.044], [5.711, 7.755, 11.343], [1.49, 3.1, 16.271], [4.215, 6.536, 17.082], [9.732, 7.204, 13.624], [5.351, 8.958, 13.568], [8.958, 9.622, 17.072], [9.256, 8.292, 19.695], [8.447, 4.207, 16.461], [9.962, 0.962, 20.156], [9.851, 5.811, 20.387]]}, "structure_after_r2SCAN": {"cell_angstrom": [10.5, 10.5, 30.0], "elements": "Si Si O O O O O Si O O Si O O O Si O O O Si O O Si Si O O O O Si O O O O Si O Si O Si O Si O O O O O Si O Si Si Si O O Si Si O O O O O O Si O O O O O Si O Si Si O Si O O O O Hf O Hf Hf Hf O O O O O O Hf Hf Hf O O O Hf Hf Hf O O O O O Hf O O O O Hf Hf O O Hf O Hf O O O Hf Hf O O O Hf Hf O O Hf O Hf Hf O Hf O Hf O O O O O O O O O O O O O Ba O O Ba Ba Rb O Ba O Rb O Ba Ba O", "tags": "000111010100000011001001000110110001111011011111100000000101101100010110222122122112112112122112112122221111222212121212121111222122111111112222111111111111111", "positions_angstrom": [[7.484, 8.54, 6.451], [7.099, 0.85, 6.439], [1.597, 6.34, 6.108], [6.591, 0.721, 12.151], [5.001, 1.677, 9.844], [9.394, 10.079, 13.983], [4.735, 9.194, 9.117], [1.543, 7.741, 11.29], [6.748, 2.186, 5.573], [9.566, 0.519, 11.625], [2.865, 2.581, 6.576], [6.34, 3.605, 7.683], [8.898, 7.745, 6.497], [1.711, 3.65, 6.139], [1.023, 4.974, 6.75], [5.766, 0.5, 7.339], [2.62, 6.33, 16.394], [5.93, 3.04, 11.668], [5.43, 6.338, 6.214], [4.28, 2.982, 5.935], [3.733, 1.354, 13.218], [6.027, 9.98, 8.589], [9.657, 0.68, 8.269], [10.04, 2.064, 13.876], [5.428, 6.012, 7.829], [2.886, 7.628, 8.065], [1.308, 4.886, 8.352], [2.428, 1.703, 12.398], [1.138, 6.274, 10.662], [9.919, 5.189, 6.558], [6.804, 0.154, 9.818], [10.256, 4.654, 13.916], [6.574, 5.019, 8.466], [10.076, 2.051, 9.064], [5.82, 3.424, 6.142], [10.093, 3.134, 11.587], [6.452, 1.596, 10.747], [1.348, 0.498, 12.844], [1.535, 7.486, 16.546], [6.456, 7.503, 5.784], [2.553, 1.86, 10.776], [9.637, 4.616, 9.723], [7.07, 8.876, 7.999], [2.015, 7.583, 12.78], [5.305, 4.412, 11.082], [6.411, 5.099, 10.055], [10.658, 3.391, 13.057], [10.237, 0.629, 13.091], [9.371, 9.56, 10.883], [3.097, 2.569, 8.175], [2.08, 8.963, 5.979], [1.762, 10.338, 6.809], [2.645, 7.499, 6.46], [8.332, 1.097, 7.459], [2.472, 10.2, 8.253], [7.482, 9.965, 5.639], [10.321, 6.966, 8.509], [2.715, 8.556, 10.48], [4.007, 6.961, 5.771], [0.354, 5.662, 9.396], [1.78, 3.111, 13.005], [2.395, 1.121, 6.055], [9.444, 9.941, 9.306], [3.975, 4.045, 10.196], [0.201, 0.15, 7.139], [9.241, 6.435, 7.387], [7.943, 5.784, 8.079], [9.348, 3.033, 10.145], [3.154, 8.936, 8.987], [8.212, 8.781, 11.679], [3.632, 2.52, 9.712], [5.884, 4.93, 5.486], [6.753, 4.708, 21.835], [6.755, 8.209, 21.828], [9.28, 1.215, 22.029], [1.367, 8.091, 19.803], [9.277, 8.213, 22.026], [5.496, 1.209, 23.412], [6.911, 1.382, 19.654], [10.746, 4.711, 23.424], [4.026, 8.206, 22.019], [7.293, 9.789, 15.823], [4.554, 10.024, 16.465], [1.506, 1.222, 21.831], [10.556, 6.817, 16.82], [1.327, 8.636, 15.474], [5.498, 4.707, 23.418], [6.698, 7.823, 15.842], [3.605, 10.032, 18.261], [6.786, 2.961, 23.792], [8.254, 5.071, 18.116], [1.502, 4.709, 21.841], [10.746, 8.212, 23.413], [6.106, 0.872, 16.546], [7.308, 10.312, 13.716], [4.347, 2.955, 23.847], [2.719, 2.979, 20.208], [11.085, 3.69, 18.458], [1.538, 9.964, 23.775], [7.536, 9.955, 20.107], [2.914, 9.96, 22.308], [1.504, 8.208, 21.83], [4.03, 1.212, 22.022], [4.347, 9.957, 23.833], [6.748, 1.541, 14.761], [1.717, 4.7, 19.627], [7.058, 4.712, 19.669], [7.611, 1.418, 17.793], [9.596, 6.467, 23.846], [10.75, 1.213, 23.416], [6.757, 1.219, 21.833], [2.91, 2.959, 22.321], [5.722, 3.18, 19.463], [6.786, 9.96, 23.78], [8.154, 2.918, 20.225], [8.162, 6.461, 22.317], [4.004, 2.698, 18.496], [9.278, 4.712, 22.038], [3.346, 4.624, 18.272], [4.348, 6.462, 23.844], [6.632, 8.103, 19.638], [8.165, 9.964, 22.316], [8.035, 6.591, 20.213], [2.315, 8.232, 17.901], [9.315, 6.832, 18.424], [7.902, 6.476, 15.239], [5.495, 8.206, 23.407], [2.91, 6.456, 22.32], [9.599, 9.962, 23.844], [4.029, 6.595, 18.068], [1.536, 6.464, 23.792], [8.162, 2.963, 22.323], [2.815, 6.549, 20.065], [4.82, 8.466, 18.903], [4.912, 2.571, 16.669], [5.087, 5.452, 12.259], [5.666, 6.104, 19.252], [7.599, 7.939, 17.878], [2.518, 9.816, 20.081], [2.614, 1.258, 17.942], [9.598, 2.962, 23.851], [6.786, 6.46, 23.784], [1.538, 2.959, 23.794], [4.027, 4.708, 22.035], [7.829, 2.502, 10.243], [3.386, 9.326, 14.108], [5.114, 0.79, 18.819], [0.192, 8.643, 11.208], [4.984, 3.394, 14.057], [5.97, 7.725, 11.329], [1.861, 3.789, 15.967], [5.198, 6.797, 16.511], [10.1, 7.309, 13.793], [6.149, 8.664, 13.87], [9.787, 10.258, 16.716], [10.193, 8.694, 18.989], [8.57, 4.044, 15.875], [10.974, 1.404, 19.545], [10.809, 6.266, 19.668]]}, "run_times": ["melt and quench of 2 cells with the learned potential PET-MAD, 64 runs (159 atoms): 1,761 to 6,635 s each on 4 vCPUs (AMD EPYC, Intel Xeon).", "r²SCAN relaxation, 123 runs (159 atoms): 126 to 4,817 s each on 16 vCPUs (AMD EPYC, Intel Xeon).", "HSE06 single point, 4 runs (159 atoms): 655 to 1,001 s each on 16 vCPUs (Intel Xeon)."]}